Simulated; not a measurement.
{"formula": "Sr2LaSe3", "space_group": "C2/m", "property": "orbital make-up of the electronic states", "method": {"name": "r²SCAN+rVV10, with Löwdin's projections of the states", "program": "our DFT code", "known_error": "In our tests on 61 crystals, our DFT code and VASP agreed within 0.05 eV on a centre and 1 point on a share nine times in ten, but another choice of orbitals often changes a share by 10 to 60% of itself, and typically moves a centre by 0.1 eV, or by 0.3 for an early metal's d and 0.7 for a metal's p."}, "notes": ["Our DFT code projects the states on free atoms' orbitals, made orthogonal by Löwdin's method, and our own script averages over energy, so counts and shares are approximate.", "A shell's centre is the mean energy of the middle 80% of its filled states, over all its element's atoms, and its marks are the means around their 10% and 90% points. Its count includes its share of the bonds, so a formally empty shell has one too.", "Energies are from the Fermi level, and states are counted down to −12 eV, or −17 for La 5d and Se 4p. A shell may have gaps between its marks, so its centre is a mean and needn't be a level. Weight in a distant band can pull a mark far out, and the centre too.", "Densities of states are of both spins, and are converged to about 5%, except beside narrow peaks and in dips. Those at the Fermi level are averaged over about 0.1 eV, so beside a steep edge they take in its tail.", "The rest of the states lies in shells that aren't named, such as most elements' outer s, or in no orbital, as between the atoms. Most metals' empty p shells aren't projected on, so their neighbours' counts and shares take in part of that weight.", "The empty d shell of Sr is projected on for the shares, and not for the counts.", "The d shells of Sr and La are wide enough to take in part of the neighbours' states, so their weight in the filled states and at the Fermi level can be too high.", "The f shell of La is empty in the free atom, so its count is mixed in from other states, and its weight in the filled states and at the Fermi level depends much on the projection.", "These states are calculated without spin–orbit coupling, which would split Se 4p."], "values": {"filled_shells": {"La 5d": {"electrons_per_atom": 2.1, "centre_eV": null, "lower_mark_eV": null, "upper_mark_eV": -0.2}, "La 4f": {"electrons_per_atom": 0.2, "centre_eV": -3.14, "lower_mark_eV": -4.5, "upper_mark_eV": -0.2}, "Se 4p": {"electrons_per_atom": 5.0, "centre_eV": -4.23, "lower_mark_eV": -5.1, "upper_mark_eV": -3.6}}, "states_at_the_fermi_level_per_eV_per_atom": 0.35, "mean_states_per_eV_per_atom_in_ranges_from_the_fermi_level": {"−1.5 to 0 eV": 0.11, "−0.3 to 0 eV": 0.29, "0 to 0.3 eV": 0.47, "0 to 1.5 eV": 1.78}, "shares_at_the_fermi_level_percent": {"La 5d": 49, "Sr 4d": 33, "La 4f": 7, "Se 4p": 7, "the rest": 4}, "states_at_the_fermi_level_per_eV_per_atom_of_its_element": {"Sr 4d": 0.35, "La 5d": 1.04, "La 4f": 0.15, "Se 4p": 0.047}}, "structure": {"cell": {"a": 7.541, "b": 13.072, "c": 7.572, "beta": 109.4}, "sites": [["Sr", "2a", 0, 0, 0], ["Sr", "2d", 0, 0.5, 0.5], ["Sr", "4g", 0, 0.3342, 0], ["La", "4h", 0, 0.1668, 0.5], ["Se", "4i", 0.2456, 0, 0.7458], ["Se", "8j", 0.2497, 0.168, 0.2532]], "relaxed_in": "r²SCAN+rVV10", "starting_structure": "a calculated one from the Alexandria database"}, "ground_state": {"method": "r²SCAN+rVV10", "program": "our DFT code", "energy_above_hull_meV_per_atom": 46, "magnetic_order": "none"}, "notes_on_the_results": {"notes": ["Part of La 5d lies far down, among the s bands, which pull its lower mark down to −10.4 eV, and can pull its centre too, which comes out at −3.74 eV, so neither is given as a value.", "Within 1.5 eV of the Fermi level the density of states, per eV and atom and averaged over about 0.1 eV, is highest (6.16) at +1.25 eV. It stays above half of that from +1.07 to +1.38 eV. Unaveraged, it is under 0.002, as in a gap or a very light band, from about −3.09 to −0.94 eV."]}, "run_times": {"this_property": ["Our DFT code, r²SCAN+rVV10 single point with density of states, 2 runs (12 atoms, 180 k-points, 1,089-point k-mesh for the density of states): 99 s to 2.0 min each on 16 vCPUs (Intel Xeon).", "Of these, the runs added for the analysis of the shells (methods run: r²SCAN+rVV10) used 26 vCPU-minutes.", "Of these, the runs added for the analysis of the Fermi level (methods run: r²SCAN+rVV10) used 33 vCPU-minutes.", "A calculation may also rest on runs that weren't added for it."]}}